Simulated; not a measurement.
{"material": "ScSi on BP(001)", "family": "semiconductors under one contact", "design": {"semiconductor": "BP", "face": "(001)", "contact": "ScSi"}, "name": "ScSi on BP(001)", "semiconductor": "BP", "semiconductor_face": "(001)", "contact": "ScSi", "contact_structure": "CrB type", "contact_space_group": "Cmcm", "spin": "none, so any magnetic order is left out", "terminating_element": null, "segregated_element": null, "method": "Periodic cells of alternating semiconductor and contact, each with two interfaces and its own orientation of the contact, which takes the strain. The learned potential PET-MAD chose each cell's endings and arrangement. Our DFT code then relaxed all but the semiconductor's middle in r²SCAN (PAW, 480 eV). A barrier joins r²SCAN's Fermi level to the bulk's HSE06 band edges through the electrostatic potential in that middle, with spin–orbit coupling in the valence edge. It and the interface energy are means of the cell's two interfaces. The interface energy is against the bulk semiconductor and the strained contact, whose strain energy is the learned potential's, at the chemical potentials given, which are in the middle of any range that is left free, and against the pure element for any added atoms. That with no reservoir has each cell at the potentials that favour it least, of those that the two crystals allow. A relaxation has settled once its forces are under 0.12 eV/Å and the next step promises under 0.03 eV, or once they are under 0.35 eV/Å and two steps have gained under 0.03 eV.", "check_against_measurements": {"summary": "The calculated electron barriers were compared with 84 published values, for cleanly laid metals and a few silicides on 16 semiconductors, and their difference between two semiconductors under one contact was 0.42 eV off (root mean square), or 0.38 eV without two partly finished cases. Diamond, SiC, GaN and ZnO were then set aside, as their barriers had been 0.6 to 1.2 eV off in separate checks of changing the contact, and on the other eleven it was 0.30 eV off, against 0.58 eV for predicting none, with barriers that were 0.16 eV too low on average, and nearly 0.4 eV on ZnS, ZnTe and CdTe. The difference between two contacts on one III–V crystal was worse than predicting none, and so was that between two nitrides or other such compounds on Si or Ge. On Ge, counting a later comparison, six of the seven contacts that were calculated under 0.35 eV measure 0.49 to 0.60. The ordered alloys, InAs, GaSb, AlSb, AlP, BP, BAs, BeTe, CdSe, the polar faces of CdS, compound contacts on any of these but Si and Ge, hole barriers, interface energies and the effect of changing the face are unchecked.", "properties": {"electron barrier": {"bar": "missed, with an error in a change of 0.42 eV, against a bar of 0.40 and 1.50 for predicting no change, once two partly finished cases are counted", "least_change_taken_as_resolved": "0.45 eV"}}, "failed": {"a barrier's change between two contacts on one III–V crystal": "an error in a change of 0.22 eV, against a bar of 0.40 and 0.17 for predicting no change", "a barrier's change between two nitrides or other such compounds on Si or Ge": "an error in a change of 0.36 eV, against a bar of 0.40 and 0.26 for predicting no change"}}, "notes": ["with one cell, the barrier is that of the arrangement found, and another search could give a different one", "every interface is clean and at 0 K; the search lets the outer 3 to 4 Å of each crystal mix, which for a reactive metal can take up most or all of the contact, as that may be only 11 Å thick", "the search is short and can miss the lowest arrangement, and the barriers have no image lowering or band bending", "the k-mesh is shifted to leave out the zone's centre, so states at a band's very edge aren't sampled; a negative barrier means that the Fermi level lies in the band, and its size is rough", "VASP supplied the band edges' small steps from the k-mesh to the true extrema, and the spin–orbit shift"], "caution": "Some of these results are doubtful; see the notes after them.", "electron_barrier_eV": 0.73, "hole_barrier_eV": 1.22, "hse06_band_gap_eV": 1.95, "interface_energy_J_per_m2": 0.68, "interface_energy_with_no_reservoir_J_per_m2": 1.75, "values_are": "means over the cells", "cells_without_a_result": 0, "barrier_standard_error_eV": 0.14, "barrier_standard_error_is": "from the 0.14 eV by which such a contact's cells usually scatter", "chemical_potentials_against_the_elements_eV": {"B": -0.48, "P": -0.48, "Sc": -0.89, "Si": -0.89}, "cells": [{"contact_face": "(110)", "contact_strains_percent": [6.4, -1.2], "area_angstrom2": 61.6, "formula": "B54P60Sc24Si18", "electron_barrier_eV": 0.73, "hole_barrier_eV": 1.22, "interface_energy_J_per_m2": 0.68, "rough_electron_barriers_at_the_semiconductors_upper_and_lower_faces_from_the_field_in_its_middle_eV": [0.62, 0.83], "k_mesh": [4, 4, 1], "largest_force_eV_per_angstrom": 0.094, "relaxation_settled": true, "thickest_mixed_layer_angstrom": 0.0, "contact_atoms": 42, "contact_atoms_over_3.6_angstrom_from_the_semiconductors": 27, "structure_from_the_learned_potential": {"lattice_angstrom": [[6.409, 0.0, 0.0], [0.0, 9.614, 0.0], [0.176, 0.822, 34.926]], "species": ["Si", "Si", "Si", "Si", "Si", "Si", "Sc", "Sc", "Sc", "Sc", "Sc", "Sc", "P", "P", "P", "P", "P", "P", "B", "B", "B", "B", "B", "B", "P", "P", "P", "P", "P", "P", "B", "B", "B", "B", "B", "B", "P", "P", "P", "P", "P", "P", "B", "B", "B", "B", "B", "B", "P", "P", "P", "P", "P", "P", "B", "B", "B", "B", "B", "B", "P", "P", "P", "P", "P", "P", "B", "B", "B", "B", "B", "B", "P", "P", "P", "P", "P", "P", "B", "B", "B", "B", "B", "B", "P", "P", "P", "P", "P", "P", "B", "B", "B", "B", "B", "B", "P", "P", "P", "P", "P", "P", "B", "B", "B", "B", "B", "B", "P", "P", "P", "P", "P", "P", "B", "B", "B", "B", "B", "B", "P", "P", "P", "P", "P", "P", "Sc", "Sc", "Sc", "Sc", "Sc", "Sc", "Si", "Si", "Si", "Si", "Si", "Si", "Sc", "Sc", "Sc", "Sc", "Sc", "Sc", "Si", "Si", "Si", "Si", "Si", "Si", "Sc", "Sc", "Sc", "Sc", "Sc", "Sc"], "cartesian_positions_angstrom": [[5.865, 2.608, -14.258], [1.617, 8.786, -14.12], [3.755, 5.655, -14.088], [3.543, 3.212, -13.766], [5.747, 9.424, -13.728], [1.496, 6.373, -13.567], [1.489, 1.605, -12.728], [5.878, 4.759, -12.421], [3.647, 7.957, -12.38], [4.661, 1.539, -12.076], [0.226, 8.228, -11.505], [2.957, 4.594, -11.474], [4.826, 6.401, -10.388], [1.622, 6.424, -10.277], [1.534, 2.793, -10.215], [1.647, 0.408, -10.21], [4.848, 3.158, -10.199], [4.774, 9.621, -10.156], [0.006, 6.415, -9.128], [3.225, 6.415, -9.124], [3.199, 3.173, -9.095], [0.009, 0.028, -9.067], [6.4, 3.164, -9.032], [3.204, 0.037, -9.026], [3.198, 4.803, -7.973], [0.021, 4.807, -7.973], [3.191, 8.012, -7.961], [0.018, 8.012, -7.96], [3.23, 1.615, -7.882], [6.379, 1.595, -7.877], [4.814, 4.8, -6.836], [4.808, 8.022, -6.83], [1.606, 4.821, -6.82], [1.606, 7.994, -6.812], [1.601, 1.603, -6.784], [4.805, 1.604, -6.747], [1.602, 3.215, -5.669], [1.604, 6.406, -5.67], [1.606, -0.01, -5.668], [4.813, 3.219, -5.658], [4.808, 6.409, -5.693], [4.802, -0.011, -5.656], [3.202, -0.007, -4.526], [3.205, 3.211, -4.532], [3.209, 6.409, -4.542], [6.411, -0.004, -4.531], [6.413, 3.213, -4.528], [6.408, 6.408, -4.542], [3.205, 1.602, -3.399], [3.205, 4.807, -3.399], [3.205, 8.012, -3.399], [6.409, 1.602, -3.399], [6.409, 4.807, -3.399], [6.409, 8.012, -3.399], [4.807, 8.012, -2.266], [4.807, 1.602, -2.266], [4.807, 4.807, -2.266], [1.602, 8.012, -2.266], [1.602, 1.602, -2.266], [1.602, 4.807, -2.266], [4.807, 9.614, -1.133], [4.807, 3.205, -1.133], [4.807, 6.409, -1.133], [1.602, 9.614, -1.133], [1.602, 3.205, -1.133], [1.602, 6.409, -1.133], [0.0, 6.409, 0.0], [0.0, 0.0, 0.0], [0.0, 3.205, 0.0], [3.205, 6.409, 0.0], [3.205, 0.0, 0.0], [3.205, 3.205, 0.0], [0.0, 8.012, 1.133], [0.0, 1.602, 1.133], [0.0, 4.807, 1.133], [3.205, 8.012, 1.133], [3.205, 1.602, 1.133], [3.205, 4.807, 1.133], [1.602, 4.807, 2.266], [1.602, 8.012, 2.266], [1.602, 1.602, 2.266], [4.807, 4.807, 2.266], [4.807, 8.012, 2.266], [4.807, 1.602, 2.266], [1.602, 6.409, 3.399], [1.602, 0.0, 3.399], [1.602, 3.205, 3.399], [4.807, 6.409, 3.399], [4.807, 0.0, 3.399], [4.807, 3.205, 3.399], [3.203, 3.211, 4.532], [3.204, 6.41, 4.538], [3.196, 0.001, 4.532], [-0.0, 3.203, 4.537], [0.001, 6.402, 4.532], [0.009, -0.002, 4.533], [3.203, 4.809, 5.677], [3.199, 8.014, 5.672], [3.192, 1.609, 5.656], [-0.001, 4.804, 5.677], [0.011, 8.003, 5.658], [0.004, 1.599, 5.672], [4.787, 1.587, 6.774], [4.823, 8.026, 6.775], [4.806, 4.807, 6.819], [1.6, 4.807, 6.819], [1.61, 1.619, 6.82], [1.594, 7.992, 6.825], [4.812, 3.153, 7.914], [4.804, 6.46, 7.914], [4.801, -0.0, 7.913], [1.596, 0.001, 7.921], [1.609, 3.236, 7.983], [1.596, 6.372, 7.99], [0.003, 0.083, 9.053], [3.186, 9.535, 9.053], [6.381, 3.198, 9.087], [3.244, 3.18, 9.092], [3.24, 6.413, 9.09], [6.367, 6.437, 9.098], [3.22, 1.488, 10.138], [6.369, 8.136, 10.146], [5.961, 4.775, 10.192], [3.678, 4.827, 10.202], [3.082, 7.948, 10.355], [0.089, 1.655, 10.366], [4.76, 9.616, 11.569], [2.42, 3.174, 11.699], [0.686, 6.464, 11.758], [1.549, 0.01, 12.324], [3.71, 6.422, 12.544], [5.792, 3.218, 12.557], [3.753, 1.646, 13.611], [5.87, 8.091, 13.599], [1.635, 4.851, 13.654], [3.592, 8.802, 14.092], [5.771, 5.549, 14.133], [1.472, 2.285, 14.139], [1.589, 7.221, 15.097], [3.749, 3.971, 15.132], [5.864, 0.777, 15.138], [0.528, 4.009, 16.152], [2.672, 0.821, 16.174], [4.777, 7.261, 16.13], [4.894, 2.442, 17.184], [0.627, 8.85, 17.168], [2.737, 5.67, 17.127], [4.793, -0.045, 17.737], [0.497, 6.404, 17.666], [2.647, 3.177, 17.714], [2.747, 7.976, 18.748], [4.846, 4.855, 18.671], [0.617, 1.584, 18.751], [1.637, 4.921, 19.706], [3.804, 1.613, 19.749], [5.966, 7.97, 19.759]]}, "structure_relaxed_in_r2scan": {"lattice_angstrom": [[6.409, 0.0, 0.0], [0.0, 9.614, 0.0], [0.252, 0.864, 35.037]], "species": ["Si", "Si", "Si", "Si", "Si", "Si", "Sc", "Sc", "Sc", "Sc", "Sc", "Sc", "P", "P", "P", "P", "P", "P", "B", "B", "B", "B", "B", "B", "P", "P", "P", "P", "P", "P", "B", "B", "B", "B", "B", "B", "P", "P", "P", "P", "P", "P", "B", "B", "B", "B", "B", "B", "P", "P", "P", "P", "P", "P", "B", "B", "B", "B", "B", "B", "P", "P", "P", "P", "P", "P", "B", "B", "B", "B", "B", "B", "P", "P", "P", "P", "P", "P", "B", "B", "B", "B", "B", "B", "P", "P", "P", "P", "P", "P", "B", "B", "B", "B", "B", "B", "P", "P", "P", "P", "P", "P", "B", "B", "B", "B", "B", "B", "P", "P", "P", "P", "P", "P", "B", "B", "B", "B", "B", "B", "P", "P", "P", "P", "P", "P", "Sc", "Sc", "Sc", "Sc", "Sc", "Sc", "Si", "Si", "Si", "Si", "Si", "Si", "Sc", "Sc", "Sc", "Sc", "Sc", "Sc", "Si", "Si", "Si", "Si", "Si", "Si", "Sc", "Sc", "Sc", "Sc", "Sc", "Sc"], "cartesian_positions_angstrom": [[5.868, 2.55, -14.276], [1.626, 8.808, -14.168], [3.743, 5.679, -14.14], [3.542, 3.187, -13.767], [5.77, 9.494, -13.749], [1.472, 6.341, -13.587], [1.49, 1.588, -12.724], [5.798, 4.749, -12.478], [3.69, 7.945, -12.471], [4.66, 1.536, -12.069], [0.298, 8.161, -11.627], [2.894, 4.669, -11.585], [4.822, 6.414, -10.391], [1.613, 6.428, -10.204], [1.555, 2.834, -10.207], [1.626, 0.369, -10.202], [4.82, 3.205, -10.229], [4.799, 9.589, -10.184], [-0.015, 6.401, -9.117], [3.238, 6.428, -9.118], [3.199, 3.2, -9.099], [0.005, 0.0, -9.072], [6.389, 3.164, -9.06], [3.208, 0.036, -9.054], [3.204, 4.814, -7.966], [0.007, 4.796, -7.971], [3.199, 8.021, -7.962], [0.008, 8.002, -7.951], [3.231, 1.614, -7.912], [6.375, 1.594, -7.905], [4.81, 4.794, -6.825], [4.806, 8.028, -6.819], [1.604, 4.819, -6.821], [1.605, 7.994, -6.811], [1.601, 1.604, -6.805], [4.803, 1.604, -6.761], [1.602, 3.212, -5.677], [1.603, 6.406, -5.671], [1.604, -0.007, -5.677], [4.809, 3.214, -5.659], [4.806, 6.409, -5.691], [4.803, -0.006, -5.656], [3.201, -0.004, -4.53], [3.203, 3.208, -4.533], [3.208, 6.408, -4.539], [6.411, -0.002, -4.533], [6.412, 3.209, -4.532], [6.406, 6.409, -4.54], [3.205, 1.602, -3.399], [3.205, 4.807, -3.399], [3.205, 8.012, -3.399], [6.409, 1.602, -3.399], [6.409, 4.807, -3.399], [6.409, 8.012, -3.399], [4.807, 8.012, -2.266], [4.807, 1.602, -2.266], [4.807, 4.807, -2.266], [1.602, 8.012, -2.266], [1.602, 1.602, -2.266], [1.602, 4.807, -2.266], [4.807, 9.614, -1.133], [4.807, 3.205, -1.133], [4.807, 6.409, -1.133], [1.602, 9.614, -1.133], [1.602, 3.205, -1.133], [1.602, 6.409, -1.133], [0.0, 6.409, 0.0], [0.0, 0.0, 0.0], [0.0, 3.205, 0.0], [3.205, 6.409, 0.0], [3.205, 0.0, 0.0], [3.205, 3.205, 0.0], [0.0, 8.012, 1.133], [0.0, 1.602, 1.133], [0.0, 4.807, 1.133], [3.205, 8.012, 1.133], [3.205, 1.602, 1.133], [3.205, 4.807, 1.133], [1.602, 4.807, 2.266], [1.602, 8.012, 2.266], [1.602, 1.602, 2.266], [4.807, 4.807, 2.266], [4.807, 8.012, 2.266], [4.807, 1.602, 2.266], [1.602, 6.409, 3.399], [1.602, 0.0, 3.399], [1.602, 3.205, 3.399], [4.807, 6.409, 3.399], [4.807, 0.0, 3.399], [4.807, 3.205, 3.399], [3.204, 3.209, 4.532], [3.203, 6.411, 4.54], [3.195, 0.001, 4.535], [-0.001, 3.199, 4.54], [-0.001, 6.402, 4.532], [0.008, -0.003, 4.534], [3.2, 4.807, 5.676], [3.195, 8.015, 5.674], [3.192, 1.61, 5.658], [-0.004, 4.801, 5.675], [0.005, 8.001, 5.657], [0.002, 1.595, 5.676], [4.784, 1.582, 6.779], [4.819, 8.026, 6.778], [4.802, 4.805, 6.816], [1.595, 4.804, 6.814], [1.61, 1.613, 6.821], [1.585, 7.994, 6.82], [4.804, 3.156, 7.912], [4.798, 6.452, 7.912], [4.799, -0.004, 7.93], [1.594, -0.004, 7.926], [1.595, 3.232, 7.977], [1.591, 6.374, 7.975], [0.015, 0.107, 9.064], [3.172, 9.5, 9.064], [6.368, 3.197, 9.092], [3.236, 3.159, 9.082], [3.226, 6.406, 9.082], [6.362, 6.452, 9.087], [3.204, 1.464, 10.132], [6.384, 8.148, 10.137], [5.946, 4.792, 10.163], [3.65, 4.812, 10.164], [3.064, 7.904, 10.362], [0.096, 1.688, 10.376], [4.754, 9.603, 11.561], [2.461, 3.094, 11.729], [0.645, 6.518, 11.78], [1.557, 0.039, 12.418], [3.724, 6.451, 12.554], [5.837, 3.248, 12.56], [3.764, 1.633, 13.628], [5.892, 8.104, 13.614], [1.638, 4.843, 13.619], [3.593, 8.781, 14.126], [5.777, 5.572, 14.137], [1.476, 2.286, 14.184], [1.59, 7.195, 15.145], [3.733, 3.958, 15.162], [5.851, 0.769, 15.179], [0.581, 4.061, 16.177], [2.722, 0.842, 16.201], [4.843, 7.297, 16.163], [4.934, 2.465, 17.212], [0.671, 8.876, 17.217], [2.799, 5.695, 17.163], [4.816, -0.02, 17.797], [0.539, 6.416, 17.748], [2.672, 3.199, 17.773], [2.77, 7.99, 18.822], [4.878, 4.845, 18.752], [0.645, 1.592, 18.801], [1.733, 4.963, 19.779], [3.879, 1.68, 19.805], [6.044, 8.051, 19.833]]}}], "notes_on_the_results": {"notes": ["in cell 1 the two interfaces together are rich in the semiconductor's anions, as the search could choose among a face's endings and add atoms; a real contact with fewer to draw on could have another barrier", "the search could add or remove atoms at the chemical potentials given, as if from a reservoir, and the interface energy includes what that gained; had the two crystals been their only source, with pure elements left over, the same cells would give 1.75 J/m², or less if those elements reacted in turn"]}, "run_times": ["structure search with the learned potential PET-MAD (156 atoms): 743 s on 16 vCPUs (AMD EPYC).", "r²SCAN relaxation in our DFT code (156 atoms): 103 s on 16 vCPUs (AMD EPYC).", "r²SCAN single point in our DFT code (156 atoms): 460 s on 16 vCPUs (AMD EPYC)."]}